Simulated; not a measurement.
{"formula": "Sc2CrMn3", "space_group": "P6_3/mmc", "property": "electric field gradients and quadrupole couplings", "method": {"name": "r²SCAN", "program": "dft", "known_error": "In our tests on 74 crystals, none a known magnet or with a U, 83 quadrupole couplings lay typically 10% from the measured ones, but small ones can be far off, and in four salts with nearly degenerate d orbitals Fe's Mössbauer splittings were mostly 1.6 to 3 times too large."}, "notes": ["The gradients are for atoms at rest. Vzz is the tensor's principal value of largest size. A coupling is the size of eQVzz/h, for the isotope's tabulated quadrupole moment Q (Stone, IAEA, INDC(NDS)-0833, 2021).", "The remaining notes are on the crystal's structure and ground state.", "r²SCAN puts the magnetic metals Cr, Fe and Co too low in energy beside many of their compounds, so one that has been made can seem unstable, most of all where that element is among its competing phases.", "r²SCAN can give a metal moments that are too large, or that the real one lacks, and can choose the wrong order.", "r²SCAN's large moments on Mn made several metals' volumes over 5% too large in our tests."], "caution": "Some of these results are doubtful; see the notes after them.", "structure": {"cell": {"a": 5.285, "c": 8.587}, "sites": [["Sc", "4f", "1/3", "2/3", 0.0703], ["Cr", "2a", 0, 0, 0], ["Mn", "6h", 0.83, 0.66, 0.25]], "relaxed_in": "r²SCAN", "starting_structure": "a calculated one from the Alexandria database"}, "values": {"sites": {"Sc": {"Vzz_1e21_V_per_m2": -1.08, "asymmetry": 0.0, "Vzz_axis": "along c (towards a neighbouring Sc)", "isotope": "45Sc", "quadrupole_coupling_size_MHz": 5.74, "highest_NQR_line_MHz": 1.23}, "Cr": {"Vzz_1e21_V_per_m2": -3.21, "asymmetry": 0.58, "isotope": "53Cr", "quadrupole_coupling_size_MHz": 11.6, "highest_NQR_line_MHz": 6.14}, "Mn": {"Vzz_1e21_V_per_m2": 2.79, "asymmetry": 0.4, "isotope": "55Mn", "quadrupole_coupling_size_MHz": 22.3, "highest_NQR_line_MHz": 6.49}}}, "ground_state": {"method": "r²SCAN", "program": "dft", "energy_above_hull_meV_per_atom": 7, "magnetic_order": "antiferromagnetic"}, "notes_on_the_results": {"notes": ["Among the atoms of Sc, Vzz lies along 2 different directions.", "At Cr and Mn, a coarser mesh of k-points may change the gradient by up to a quarter, or by 0.04 × 10²¹ V/m² where it is small.", "The gradients are those of the magnetic state, whose order, uneven filling of the orbitals or slight distortion can give a site a gradient or an asymmetry that the structure's symmetry forbids. Where it makes a site's atoms differ, the largest is given. Vzz runs from −0.82 to +2.79 at Mn. An NQR line leaves out the hyperfine field of that order, which would split it.", "The remaining notes are on the crystal's structure and ground state.", "A non-collinear magnetic order, of which none was calculated, is likely to be lower.", "In its magnetic order, a distortion strains the crystal by up to 0.6% and shifts atoms by up to 0.09 Å, which is averaged out in the structure that is given."]}, "run_times": {"this_property": ["r²SCAN single point with electric field gradients, 2 runs (24 atoms, spin-polarised): 70 s (224 k-points) and 2.0 min (450 k-points) on 16 vCPUs (AMD EPYC)."]}}